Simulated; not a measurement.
{"formula": "La8RuAg2N", "space_group": "P-1", "property": "relaxed structure and formation energy", "method": {"name": "r²SCAN", "program": "dft", "known_error": "On alloys and other crystals with few anions or none in our tests, it missed measured formation enthalpies by 0.05 eV per atom and volumes by 1.5% on average. Its competing phases and elements may have used any of our builds. Put on one zero, their energies agreed within 0.13 meV per atom in nine of ten, but about one magnetic run in fifty ended in another state."}, "notes": ["The hull is built from a list of measured and predicted phases of these elements, in the same method. Most of those were relaxed by a learned potential and then loosely by DFT, which in a few left the potential's cell as it was.", "In our tests the cohesive energies of 22 transition metals missed by 0.4 eV per atom on average, and a compound carries its elements' errors in proportion.", "The states at the Fermi level are averaged over about 0.1 eV.", "A label such as La1 counts that element's sites, in the structure's order.", "The formation energy is relative to double hcp La, hcp Ru, fcc Ag and N₂ molecules.", "Our list of phases has no other structure of this formula, so none was compared."], "structure": {"cell": {"a": 6.677, "b": 7.147, "c": 7.75, "alpha": 94.42, "beta": 101.37, "gamma": 93.02}, "sites": [["La", "2i", 0.1536, 0.709, 0.4159], ["La", "2i", 0.2204, 0.6073, 0.9642], ["La", "2i", 0.2253, 0.1861, 0.2955], ["La", "2i", 0.2786, 0.0604, 0.7798], ["Ru", "1a", 0, 0, 0], ["Ag", "2i", 0.4248, 0.454, 0.6627], ["N", "1b", 0, 0, 0.5]], "relaxed_in": "r²SCAN", "before_relaxation": {"source": "a calculated one from the Alexandria database", "space_group": "P-1", "cell": {"a": 6.71, "b": 7.109, "c": 7.788, "alpha": 94.54, "beta": 101.79, "gamma": 92.59}, "sites": [["La", "2i", 0.149, 0.7066, 0.4175], ["La", "2i", 0.2206, 0.6082, 0.9666], ["La", "2i", 0.2281, 0.1834, 0.2985], ["La", "2i", 0.2795, 0.0576, 0.7806], ["Ru", "1a", 0, 0, 0], ["Ag", "2i", 0.4281, 0.4533, 0.6653], ["N", "1b", 0, 0, 0.5]]}}, "values": {"formation_energy_eV_per_atom": -0.393, "energy_above_hull_meV_per_atom": 69, "cohesive_energy_eV_per_atom": 4.42, "band_gap_eV": 0.0, "states_at_fermi_level_per_eV_per_atom": 0.94, "unenhanced_sommerfeld_coefficient_mJ_per_K2_per_mol_of_atoms": 2.21, "density_g_per_cm3": 6.64, "volume_Å3_per_atom": 30.05, "magnetic_order": "none", "kind_of_order_is_decided_in_this_method": false, "dimensions_of_bonding": 3, "is_polar": false, "nearest_neighbours_Å": {"La–N": 2.47, "La–Ru": 2.69, "Ag–Ag": 3.0, "La–Ag": 3.09}, "neighbours": {"La1": "1 N at 2.47 Å, 3 Ag (1 at 3.13, 1 at 3.25 and 1 at 3.89 Å), 8 La at 3.54 to 3.98 Å and 1 Ru at 3.97 Å", "La2": "2 Ag at 3.09 and 3.43 Å, 1 Ru at 3.26 Å and 5 La at 3.41 to 3.94 Å", "La3": "1 Ru at 2.69 Å, 1 N at 2.76 Å (Ru–La–N 91°), 2 Ag at 3.31 and 3.34 Å and 7 La at 3.63 to 3.95 Å", "La4": "1 N at 2.55 Å, 1 Ru at 2.80 Å (N–La–Ru 93°), 1 Ag at 3.19 Å and 6 La at 3.54 to 3.95 Å", "Ru": "6 La (2 at 2.69, 2 at 2.80 and 2 at 3.26 Å)", "Ag": "1 Ag at 3.00 Å and 8 La (7 at 3.09 to 3.43 and 1 at 3.89 Å)", "N": "6 La (2 at 2.47, 2 at 2.55 and 2 at 2.76 Å) [NLa₆ octahedron, uneven bonds, angles 86 to 94°]"}, "lowest_mixture_of_other_formulas": [{"formula": "La4Ru", "space_group": "I4_1/amd", "share_of_atoms": 0.417, "formation_energy_eV_per_atom": -0.244, "structure_is_from": "Alexandria"}, {"formula": "La3AgN", "space_group": "Pnma", "share_of_atoms": 0.417, "formation_energy_eV_per_atom": -0.757, "structure_is_by_analogy": true}, {"formula": "LaAg", "space_group": "Pnma", "share_of_atoms": 0.167, "formation_energy_eV_per_atom": -0.268, "structure_is_by_analogy": true}], "energy_above_that_mixture_meV_per_atom": 69}, "notes_on_the_results": {"notes": ["DFT reaches this structure both by itself and after a learned potential has taken the relaxation's first steps. No distortion of lower symmetry was looked for, except any that an order of spins or orbitals brings, so the crystal may be unstable against one.", "No lower state came from starting with parallel or opposed spins. The relaxation ended with a net 0.17 μB in its cell of 12 atoms, which counts as only a trace, so the final run had no spin.", "Without a learned potential's first steps, moments of up to 0.04 μB survive, but gain under 1 meV per atom."]}, "run_times": {"relaxation_and_ground_state": ["The learned potential PET-MAD, first guess at the structure, which DFT may not use (12 atoms): 18 s on 4 vCPUs (AMD EPYC).", "r²SCAN single point, 33 runs (12 atoms): from 8 s (96 k-points, light settings) to 3.5 min (280 k-points, spin-polarised) on 16 vCPUs, summing to 32 min.", "r²SCAN single point (12 atoms, 24 k-points, spin-polarised): 44 s on 4 vCPUs (AMD EPYC).", "r²SCAN relaxation, 3 runs (12 atoms, spin-polarised): from 71 s (48 k-points, 6 steps) to 4.0 min (120 k-points, 7 steps) on 16 vCPUs (AMD EPYC), summing to 8.8 min.", "r²SCAN single point with band energies (12 atoms, 144 k-points, bands at 343 k-points): 75 s on 16 vCPUs (Intel Xeon).", "Together these used 11 vCPU-hours."]}}